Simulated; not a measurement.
{"formula": "RbVBr3", "space_group": "P6_3cm", "property": "lattice thermal conductivity", "of": {"temperature_K": 300}, "method": {"name": "the phonons' Boltzmann equation with three-phonon, four-phonon and isotope scattering but none by spins, and wave-like tunnelling between branches, on forces from r²SCAN+U+rVV10", "program": "The DFT code, phono3py 4.13 and FourPhonon 1.3, with our own scripts for the force constants", "known_error": "In our test of r²SCAN near 300 K on 7 crystals with such strongly damped phonons, it was typically a factor of 1.4 from the measured value, and mostly too low. None of those was a metal or a magnet, or held hydrogen."}, "notes": ["The conductivity is a mean over directions, for the perfect lattice as it is at 0 K, whether or not that survives to this temperature.", "The force constants were fitted to the forces in 48 randomly displaced supercells, with Born charges found by perturbation theory with PBEsol+U, on the crystal as relaxed in that, with a U of 2.4 eV on V.", "The strongest bonds set the cubic forces' share, which says little of a loosely held atom.", "The carriers' medians are weighted by the heat that each mode carries, and that of the free path needn't be the product of the other two. These medians follow whichever modes still carry the heat, so more scattering can raise them.", "The carriers' speed along a direction is only its part that way, and the figures that name no direction are of the mean.", "Branches are counted from the lowest at each wavevector.", "The phonons' mesh has 225 wavevectors, and a listed mode's share of the heat is that of all its equivalent wavevectors together. The modes nearest Γ also stand for the longer waves that the mesh misses, so their shares, and those of the lowest frequencies, depend on the mesh. The four-phonon rates are sampled at random, so the lifetime and share of a mode that is scattered mostly that way can be far off.", "Tunnelling between branches is in the conductivity, and is left out of the shares of the heat and of the medians.", "An element's sites are numbered in the order in which the structure lists them.", "The heat capacity and the diffusivity too are the vibrations' alone.", "Wavevectors q are in the reciprocal axes of the conventional cell.", "The remaining notes are on the crystal's structure and ground state.", "In our tests on five chlorides and bromides, the gap in r²SCAN with a U was up to 1.5 eV too narrow.", "r²SCAN+U+rVV10 can choose the wrong magnetic order, or give one to a crystal that really has none."], "caution": "Some of these results are doubtful; see the notes after them.", "structure": {"cell": {"a": 12.774, "c": 6.287}, "sites": [["Rb", "6c", 0.3342, 0, 0], ["V", "2a", 0, 0, 0.2056], ["V", "4b", "1/3", "2/3", 0.2742], ["Br", "6c", 0.1656, 0, 0.455], ["Br", "12d", 0.1679, 0.5008, 0.5245]], "relaxed_in": "r²SCAN+U+rVV10 (U = 1 eV on V)", "starting_structure": "a measured one from the Crystallography Open Database"}, "values": {"conductivity_W_per_m_K": 0.62, "conductivity_by_axis_W_per_m_K": {"a": 0.27, "b": 0.27, "c": 1.3}, "isotopically_pure_conductivity_W_per_m_K": 0.63, "conductivity_in_100_nm_grains_W_per_m_K": 0.6, "conductivity_by_axis_within_one_100_nm_grain_W_per_m_K": {"a": 0.26, "b": 0.26, "c": 1.3}, "frequency_below_which_heat_is_carried_in_100_nm_grains_cm-1": {"50%": 78, "90%": 228}, "percent_of_heat_by_the_lowest_three_branches_in_100_nm_grains": 22, "lattice_thermal_diffusivity_mm2_per_s": 0.46, "isochoric_heat_capacity_MJ_per_m3_K": 1.35, "heat_carriers": {"median_free_path_nm": 2.1, "median_speed_km_per_s": 1.3, "median_lifetime_ps": 1.6, "percent_of_heat_capacity_that_carries_half_the_heat": 5.9}, "heat_carriers_along_the_best_direction": {"median_speed_km_per_s": 1.2, "median_lifetime_ps": 1.5, "percent_of_heat_capacity_that_carries_half_the_heat": 6.7}, "heat_carriers_along_the_worst_direction": {"median_speed_km_per_s": 1.2, "median_lifetime_ps": 2.5, "percent_of_heat_capacity_that_carries_half_the_heat": 0.4}, "frequency_below_which_heat_is_carried_cm-1": {"50%": 76, "90%": 228}, "percent_of_heat_by_frequency_cm-1": {"0 to 25": 27, "25 to 50": 14, "50 to 75": 7, "75 to 100": 12, "100 to 125": 10, "125 to 150": 6, "150 to 175": 2, "175 to 200": 0, "200 to 225": 8, "225 to 250": 12, "over 250": 1}, "percent_of_heat_by_branch": {"1": 6, "2": 9, "3": 9, "4": 5, "5": 3, "6": 3, "7 to 90": 65}, "modes_that_carry_the_most_heat": [{"branch": 3, "at": "q = (1/5, 0, 0)", "equivalent_wavevectors": 6, "frequency_cm-1": 10, "speed_km_per_s": 1.7, "lifetime_ps": 19, "percent_of_heat": 2.6}, {"branch": 2, "at": "q = (1/5, 1/5, 1/9)", "equivalent_wavevectors": 12, "frequency_cm-1": 18, "speed_km_per_s": 2.4, "lifetime_ps": 4.5, "percent_of_heat": 2.0}, {"branch": 2, "at": "q = (1/5, 0, 1/9)", "equivalent_wavevectors": 12, "frequency_cm-1": 15, "speed_km_per_s": 1.8, "lifetime_ps": 5.2, "percent_of_heat": 1.7}, {"branch": 1, "at": "q = (2/5, 1/5, 1/9)", "equivalent_wavevectors": 12, "frequency_cm-1": 20, "speed_km_per_s": 2.6, "lifetime_ps": 2.8, "percent_of_heat": 1.5}, {"branch": 4, "at": "q = (1/5, 0, 1/9)", "equivalent_wavevectors": 12, "frequency_cm-1": 20, "speed_km_per_s": 2.4, "lifetime_ps": 2.2, "percent_of_heat": 1.4}, {"branch": 5, "at": "q = (1/5, 0, 0)", "equivalent_wavevectors": 6, "frequency_cm-1": 18, "speed_km_per_s": 2.8, "lifetime_ps": 3.8, "percent_of_heat": 1.4}, {"branch": 2, "at": "q = (2/5, 0, 1/9)", "equivalent_wavevectors": 12, "frequency_cm-1": 20, "speed_km_per_s": 2.9, "lifetime_ps": 1.9, "percent_of_heat": 1.4}, {"branch": 1, "at": "q = (2/5, 0, 1/9)", "equivalent_wavevectors": 12, "frequency_cm-1": 18, "speed_km_per_s": 2.5, "lifetime_ps": 2.9, "percent_of_heat": 1.4}], "heat_capacity_weighted_anharmonic_linewidth_percent_of_frequency": 7.9, "cubic_forces_at_classical_thermal_displacements_percent_of_harmonic": 25, "four_phonon_percent_of_heat_carrying_phonons_scattering": 23, "tunnelling_percent_of_conductivity": 25}, "ground_state": {"method": "r²SCAN+U+rVV10", "program": "dft", "energy_above_hull_meV_per_atom": 0, "magnetic_order": "antiferromagnetic"}, "notes_on_the_results": {"notes": ["The forces are those of the antiferromagnetic state that was calculated, at 0 K. Its spins then have less symmetry than the crystal, so the fit averages the force constants over their domains, and misses the harmonic forces by 0.5%. Heat that the spins carry is left out, and so is their scattering of phonons. That scattering would lower the lattice's part, above all where the spins are disordered. In our test at 300 K, MnF₂, MnO and MnTe, and NiO and Fe₂O₃ with a U, came out at 0.7 to 1.4 times their measured conductivities, but Cr₂O₃ at 3.4 times.", "The conductivity would be 33% higher without four-phonon scattering, and 7% lower in the relaxation-time approximation.", "Our own correction for the longest sound waves, which phono3py's mesh samples poorly, gives 3% of the conductivity.", "The grains' walls are taken to scatter every phonon. The conductivity in grains includes 0.15 W/(m K) of tunnelling, which was calculated again with the walls' scattering added to the modes' widths. The values by axis within one grain include tunnelling.", "Tunnelling isn't calculated again for the mean values without four-phonon scattering and with one isotope of each element, but is held at 0.15 W/(m K).", "By the fitted force constants, the lowest optical mode at Γ is 2 cm⁻¹, moving the atoms mostly along c, with 82% of its kinetic energy on Br (82% on Br2) and 17% on V (17% on V2); and the lowest mode of the waves that double the cell, at M, is 5 cm⁻¹, moving the atoms mostly along c, with 76% of its kinetic energy on Br (71% on Br2) and 16% on V (15% on V2). Under 40 cm⁻¹ the fit can be off by tens of cm⁻¹, and can hide a weak instability. A mode can be low because its atoms are heavy, so these shares needn't show which atom is held most loosely.", "At 300 K its phonons are strongly damped. Heat then also shifts their frequencies, which is left out, and can change the value by a third or more.", "In its harmonic spectrum, by frozen waves, a mode at Γ or on the zone's boundary is too soft, beside the calculation's noise, to be sure of its frequency or that it's real."]}, "run_times": {"this_property": ["Drawing of randomly displaced supercells: 2 s on 4 vCPUs (Intel Xeon).", "r²SCAN+U+rVV10 single point, 52 runs (spin-polarised): from 12 s (90 atoms, 1 k-point) to 71 s (150 atoms, 2 k-points) on 16 vCPUs, summing to 32 min.", "PBEsol+U single point (30 atoms, 16 k-points, spin-polarised): 32 s on 4 vCPUs (AMD EPYC).", "PBEsol+U single point (30 atoms, 45 k-points, spin-polarised): 30 s on 16 vCPUs (AMD EPYC).", "PBEsol+U relaxation (30 atoms, 16 k-points, spin-polarised, 6 steps): 24 s on 16 vCPUs (AMD EPYC).", "PBEsol+U single point with band energies, 2 runs (30 atoms, 45 k-points, spin-polarised): 52 s (bands at 35 k-points) and 2.0 min (bands at 84 k-points) on 16 vCPUs (AMD EPYC).", "PBEsol+U DFPT permittivity and Born charges with their ground state (30 atoms, 36 k-points, further k-points of its own for the field's response, spin-polarised): 1.8 min on 16 vCPUs (AMD EPYC).", "phono3py and FourPhonon, phonon Boltzmann transport with three-phonon scattering and randomly sampled four-phonon processes, after a fit of force constants to given forces (30 atoms, 225 three-phonon q-points): 4.0 min on 16 vCPUs (Intel Xeon).", "Together these used 11 vCPU-hours."]}}